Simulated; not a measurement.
{"material": "P6/mmm ScB₂(10-11) on Pm-3m Ti₃InN(100)", "family": "joints between two conductors", "design": {"substrate": "Ti3InN", "film": "ScB2", "fit": 1}, "method": "One abrupt interface between two stoichiometric slabs in vacuum, at 0 K, with the film strained to the substrate. Indices are on the axes of each space group's standard setting. Each crystal was relaxed beforehand in r²SCAN+rVV10 in VASP. The learned potential PET-MAD ranked its faces and endings, and with D3 chose the arrangement, and but for magnetic metals and some other magnets set the film's thinning and inner displacements and each slab's far face, which DFT holds as they are. r²SCAN+rVV10 in our DFT code (PAW, 480 eV, dipole correction) relaxed up to 6 Å on each side of the interface, and the same atoms of each slab alone, for up to three pairs of endings. The values are those of the pair with the highest work of separation less the cost of its two cuts, which is the potential's less what the bare slabs gain in DFT.", "check_against_measurements": {"summary": "The works were compared with published values for 30 pairs. The 6 pairs of solid elements, whose values rest on estimated surface energies, were 0.27 J/m² off (root mean square), but the 24 of a metal on a carbide, nitride or boride, mostly measured as liquid drops and then raised by 28% (the median by which the solid metals' calculated surface energies exceed their liquids' measured surface tensions), were 1.3 J/m² too high on average, and their differences hardly beat predicting none (1.15 against 1.26 J/m²). The work functions of 41 faces, nearly all of elements, were 0.31 eV off, and 0.11 eV too low on average. Works between other compounds, and the distance, are unchecked. About a fifth of the library was added after this comparison: most of its magnets, ordered alloys and semimetals, every crystal of over 24 atoms, and those with Pr, Nd or a noble gas.", "properties": {"work of separation": {"bar": "missed, with an error in a change of 1.18 J/m², against a bar of 0.45 and 1.44 for predicting no change", "least_change_taken_as_resolved": "1.45 J/m²"}, "contact potential": {"bar": "missed, with an error in a change of 0.41 eV, against a bar of 0.30 and 0.82 for predicting no change", "least_change_taken_as_resolved": "0.45 eV"}}}, "warnings": ["Nothing tests how far the two crystals would react in time, or whether this interface could be grown. Other faces, endings or oxygen contents can give very different values."], "substrate": {"formula": "Ti3InN", "space_group": "Pm-3m", "lattice_lengths_A": [4.179, 4.179, 4.179], "face": "(100)", "cells_in_the_ending": 1, "outer_planes_before_relaxing": "Ti₂N, TiIn at 2.1 Å", "on_the_relaxed_bare_face": "each element's outermost atom lies at a depth of 0.0 Å for N, 0.3 Å for Ti and 2.2 Å for In", "bare_work_function_eV": 3.65}, "film": {"formula": "ScB2", "space_group": "P6/mmm", "lattice_lengths_A": [3.143, 3.143, 3.53], "face": "(10-11)", "cells_in_the_ending": 1, "outer_planes_before_relaxing": "B, Sc at 0.4 Å, B at 0.7 Å, B at 2.2 Å", "on_the_relaxed_bare_face": "each element's outermost atom lies at a depth of 0.0 Å for B and 0.1 Å for Sc", "note": "The lattice lengths are the unstrained crystal's, and the bare levels the strained film's.", "bare_work_function_eV": 3.77}, "fit": "6 cells of ScB₂(10-11) on 5 of Ti₃InN(100), with [1-210] along [012], in 87.3 Å² and 183 atoms; the film is strained by +4.8% and −0.9% in the plane and −0.5% along its normal", "values": {"work_of_separation_J_per_m2": 3.39, "shortest_distance_across_A": 1.63, "contact_potential_eV": 0.12}, "standard_errors": {}, "definitions": {"work_of_separation_J_per_m2": "The energy to part the interface into two relaxed slabs, with the film still strained.", "shortest_distance_across_A": "The shortest distance between an atom of the substrate and one of the film.", "contact_potential_eV": "The film's work function less the substrate's, on the bare faces that join."}, "search": ["the learned potential PET-MAD, with D3's dispersion, relaxed 32 placings of 2 pairs of endings, and has a work of separation of 3.98 J/m² for this one", "Ti₃InN ends, before relaxing and in one cell of its face, in Ti₂N, TiIn at 2.1 Å", "ScB₂ ends, before relaxing and in one cell of its face, in B, Sc at 0.4 Å, B at 0.7 Å, B at 2.2 Å"], "other_endings": ["in the same DFT with Ti₃InN ending in TiIn, Ti₂N at 2.1 Å, which ranks 0.70 J/m² behind: contact potential −0.56 eV and work of separation 2.65 J/m², with a bare work function of 4.33 eV for Ti₃InN and B–Ti nearest across (its joined cell's furthest atom, of Ti, moved 0.62 Å)"], "bonding": "shortest distance across 1.63 Å (B–N, the film's atom first); contacts within 1.17 times their covalent radii and 0.7 Å of both atoms' shortest: B–N 1.1 per nm² at 1.63 Å, B–Ti 21.8 per nm² at 2.16–2.85 Å, Sc–N 3.4 per nm² at 2.23–2.42 Å, Sc–Ti 11.5 per nm² at 2.75–2.99 Å", "structure": {"cell_A": [[4.179, 8.357, 0.0], [-8.357, 4.179, 0.0], [0.0, 0.0, 38.4]], "symbols": "Ti In Ti Ti N Ti In Ti Ti N Ti In Ti Ti N Ti In Ti Ti N Ti In Ti Ti N Ti In Ti Ti N Ti In Ti Ti N Ti In Ti Ti N Ti In Ti Ti N Ti In Ti Ti N Ti In Ti Ti N Ti In Ti Ti N Ti In Ti Ti N Ti In Ti Ti N Ti In Ti Ti N B Sc B B Sc B B Sc B B Sc B B Sc B B Sc B B Sc B B Sc B B Sc B B Sc B B Sc B B Sc B B Sc B B Sc B B Sc B B Sc B B Sc B B Sc B B Sc B B Sc B B Sc B B Sc B B Sc B B Sc B B Sc B B Sc B B Sc B B Sc B B Sc B B Sc B B Sc B B Sc B B Sc B B Sc B B Sc B B Sc B", "substrate_atoms": 75, "positions_from_the_learned_potential_A": [[-2.09, 6.27, 7.58], [-4.18, 4.18, 7.39], [-4.18, 6.27, 9.51], [-2.09, 4.18, 9.51], [-2.09, 6.27, 9.63], [-2.09, 6.27, 11.67], [-4.18, 4.18, 11.65], [-4.19, 6.28, 13.71], [-2.08, 4.19, 13.77], [-2.09, 6.27, 13.7], [-2.03, 6.34, 15.73], [-4.21, 4.2, 15.8], [-3.91, 6.21, 18.18], [-2.17, 4.09, 17.76], [-1.9, 6.11, 17.71], [-2.09, 10.45, 7.58], [-4.18, 8.35, 7.39], [-4.18, 10.45, 9.51], [-2.09, 8.36, 9.51], [-2.09, 10.45, 9.63], [-2.09, 10.45, 11.67], [-4.18, 8.36, 11.65], [-4.19, 10.43, 13.78], [-2.05, 8.36, 13.71], [-2.1, 10.45, 13.72], [-2.05, 10.43, 15.78], [-4.13, 8.28, 15.81], [-4.22, 10.27, 17.69], [-1.91, 8.5, 18.24], [-2.26, 10.62, 17.86], [-6.27, 6.27, 7.58], [-4.18, 12.53, 7.39], [-0.0, 2.09, 9.51], [-6.27, 4.18, 9.51], [-6.27, 6.27, 9.63], [-6.26, 6.27, 11.67], [0.0, 0.0, 11.65], [-0.02, 2.1, 13.69], [-6.26, 4.18, 13.73], [-6.29, 6.26, 13.74], [-6.26, 6.28, 15.81], [-0.05, 0.04, 15.73], [0.05, 2.44, 18.22], [-6.72, 4.3, 17.84], [-6.09, 6.2, 17.88], [2.09, 6.27, 7.58], [-0.0, 4.18, 7.39], [-0.0, 6.27, 9.51], [-6.27, 8.36, 9.51], [2.09, 6.27, 9.63], [2.09, 6.27, 11.67], [0.0, 4.18, 11.65], [0.01, 6.29, 13.76], [-6.26, 8.34, 13.73], [2.09, 6.27, 13.74], [2.07, 6.29, 15.81], [0.05, 4.15, 15.81], [0.08, 6.17, 17.98], [-6.19, 8.29, 18.09], [2.14, 6.29, 17.93], [-2.09, 2.09, 7.58], [-0.0, 8.35, 7.39], [-0.0, 10.45, 9.51], [2.09, 8.36, 9.51], [-2.09, 2.09, 9.63], [-2.09, 2.09, 11.67], [0.0, 8.36, 11.65], [-0.01, 10.43, 13.73], [2.05, 8.38, 13.74], [-2.1, 2.11, 13.76], [-2.11, 2.07, 15.84], [0.02, 8.4, 15.95], [-4.37, 2.41, 18.16], [2.5, 8.4, 18.15], [-2.14, 2.05, 17.93], [-3.45, 4.25, 31.01], [-5.95, 3.76, 30.9], [-3.63, 2.6, 30.58], [-2.53, 2.05, 29.1], [-3.7, 4.38, 28.68], [-6.23, 3.9, 28.39], [-5.21, 3.39, 26.94], [-2.86, 2.22, 26.59], [-4.01, 4.53, 26.24], [-2.97, 4.01, 24.81], [-5.5, 3.54, 24.45], [-3.15, 2.36, 24.11], [-5.62, 5.34, 22.67], [-3.28, 4.16, 22.31], [-5.8, 3.69, 21.94], [-4.76, 3.15, 20.49], [-5.93, 5.6, 20.17], [-3.59, 4.32, 19.74], [-0.66, 9.82, 31.01], [-3.16, 9.33, 30.9], [-0.84, 8.18, 30.58], [0.25, 7.63, 29.1], [-0.91, 9.95, 28.68], [-3.44, 9.47, 28.39], [-2.43, 8.96, 26.94], [-0.07, 7.79, 26.59], [-1.22, 10.1, 26.24], [-0.18, 9.58, 24.81], [-2.72, 9.12, 24.47], [-0.36, 7.93, 24.12], [-2.82, 10.92, 22.68], [-0.48, 9.75, 22.38], [-3.03, 9.28, 22.01], [-1.96, 8.73, 20.63], [-3.0, 11.0, 20.12], [-0.77, 9.8, 20.02], [0.04, 0.77, 31.01], [1.71, 8.64, 30.9], [-4.33, 11.66, 30.58], [-3.23, 11.11, 29.1], [-0.21, 0.89, 28.68], [1.43, 8.78, 28.39], [2.45, 8.27, 26.94], [-3.55, 11.27, 26.59], [-0.53, 1.05, 26.24], [-7.84, 4.71, 24.81], [2.17, 8.41, 24.46], [-3.86, 11.42, 24.1], [-2.12, 1.84, 22.69], [0.22, 0.66, 22.3], [1.88, 8.55, 21.97], [2.85, 8.08, 20.42], [-2.33, 2.05, 20.17], [-0.04, 0.78, 19.79], [-2.05, 7.04, 31.01], [-4.56, 6.55, 30.9], [-2.24, 5.39, 30.58], [-1.14, 4.84, 29.1], [-2.3, 7.16, 28.68], [-4.84, 6.69, 28.39], [-3.82, 6.18, 26.94], [-1.46, 5.0, 26.59], [-2.62, 7.32, 26.24], [-1.58, 6.8, 24.81], [-4.12, 6.32, 24.46], [-1.77, 5.14, 24.11], [-4.23, 8.13, 22.71], [-1.9, 6.94, 22.36], [-4.43, 6.48, 21.99], [-3.43, 5.97, 20.51], [-4.42, 8.31, 20.28], [-2.24, 7.15, 20.0], [2.82, 6.34, 31.01], [0.32, 5.85, 30.9], [-5.72, 8.87, 30.58], [-4.62, 8.32, 29.1], [2.57, 6.47, 28.68], [0.04, 5.99, 28.39], [1.06, 5.48, 26.94], [-4.95, 8.48, 26.59], [2.26, 6.62, 26.24], [-5.06, 10.28, 24.81], [0.77, 5.63, 24.46], [-5.25, 8.64, 24.11], [0.67, 7.42, 22.7], [2.98, 6.26, 22.29], [0.47, 5.79, 21.99], [1.42, 5.27, 20.47], [0.36, 7.65, 20.32], [2.53, 6.37, 19.52], [1.43, 3.55, 31.01], [-1.07, 3.07, 30.9], [-7.11, 6.09, 30.58], [-6.02, 5.54, 29.1], [1.18, 3.68, 28.68], [-1.36, 3.2, 28.39], [-0.34, 2.7, 26.94], [-6.34, 5.7, 26.59], [0.87, 3.83, 26.24], [-6.45, 7.49, 24.81], [-0.62, 2.84, 24.47], [-6.65, 5.84, 24.1], [-0.73, 4.63, 22.69], [1.59, 3.49, 22.34], [-0.94, 2.98, 22.0], [0.1, 2.47, 20.58], [-1.04, 4.81, 20.25], [1.18, 3.63, 19.97]], "relaxed_positions_A": [[-2.09, 6.27, 7.58], [-4.18, 4.18, 7.39], [-4.18, 6.27, 9.51], [-2.09, 4.18, 9.51], [-2.09, 6.27, 9.63], [-2.09, 6.27, 11.67], [-4.18, 4.18, 11.65], [-4.17, 6.28, 13.73], [-2.09, 4.2, 13.77], [-2.07, 6.27, 13.75], [-2.01, 6.38, 15.81], [-4.21, 4.23, 15.84], [-3.93, 6.23, 18.17], [-2.17, 4.13, 17.81], [-1.91, 6.18, 17.82], [-2.09, 10.45, 7.58], [-4.18, 8.35, 7.39], [-4.18, 10.45, 9.51], [-2.09, 8.36, 9.51], [-2.09, 10.45, 9.63], [-2.09, 10.45, 11.67], [-4.18, 8.36, 11.65], [-4.17, 10.42, 13.77], [-2.03, 8.36, 13.7], [-2.08, 10.44, 13.75], [-1.97, 10.37, 15.82], [-4.13, 8.29, 15.82], [-4.17, 10.3, 17.66], [-1.89, 8.53, 18.26], [-2.22, 10.65, 17.92], [-6.27, 6.27, 7.58], [-4.18, 12.53, 7.39], [-0.0, 2.09, 9.51], [-6.27, 4.18, 9.51], [-6.27, 6.27, 9.63], [-6.26, 6.27, 11.67], [0.0, 0.0, 11.65], [-0.01, 2.12, 13.72], [-6.28, 4.17, 13.76], [-6.27, 6.26, 13.74], [-6.3, 6.35, 15.81], [-0.06, 0.03, 15.74], [0.07, 2.49, 18.25], [-6.71, 4.33, 17.83], [-6.14, 6.25, 17.88], [2.09, 6.27, 7.58], [-0.0, 4.18, 7.39], [-0.0, 6.27, 9.51], [-6.27, 8.36, 9.51], [2.09, 6.27, 9.63], [2.09, 6.27, 11.67], [0.0, 4.18, 11.65], [0.02, 6.27, 13.73], [-6.27, 8.36, 13.72], [2.1, 6.27, 13.76], [2.03, 6.24, 15.84], [0.02, 4.18, 15.85], [0.12, 6.16, 18.06], [-6.15, 8.29, 18.13], [2.19, 6.32, 17.95], [-2.09, 2.09, 7.58], [-0.0, 8.35, 7.39], [-0.0, 10.45, 9.51], [2.09, 8.36, 9.51], [-2.09, 2.09, 9.63], [-2.09, 2.09, 11.67], [0.0, 8.36, 11.65], [0.01, 10.45, 13.75], [2.06, 8.37, 13.75], [-2.09, 2.11, 13.77], [-2.11, 2.09, 15.88], [0.06, 8.38, 15.98], [-4.42, 2.6, 18.28], [2.57, 8.44, 18.18], [-2.13, 2.09, 17.98], [-3.43, 4.28, 31.06], [-5.94, 3.79, 30.95], [-3.62, 2.63, 30.63], [-2.52, 2.08, 29.15], [-3.69, 4.41, 28.73], [-6.22, 3.93, 28.45], [-5.2, 3.42, 26.99], [-2.85, 2.25, 26.64], [-4.0, 4.56, 26.29], [-2.96, 4.04, 24.86], [-5.49, 3.56, 24.5], [-3.13, 2.39, 24.16], [-5.6, 5.36, 22.71], [-3.27, 4.19, 22.36], [-5.78, 3.71, 21.99], [-4.72, 3.16, 20.57], [-5.89, 5.58, 20.19], [-3.56, 4.33, 19.82], [-0.65, 9.85, 31.06], [-3.15, 9.36, 30.95], [-0.83, 8.21, 30.63], [0.26, 7.66, 29.15], [-0.9, 9.98, 28.73], [-3.43, 9.5, 28.45], [-2.41, 8.99, 26.99], [-0.06, 7.82, 26.64], [-1.21, 10.13, 26.29], [-0.17, 9.61, 24.86], [-2.7, 9.14, 24.5], [-0.35, 7.96, 24.16], [-2.81, 10.94, 22.71], [-0.45, 9.76, 22.42], [-3.02, 9.3, 22.04], [-1.96, 8.76, 20.65], [-2.97, 11.04, 20.14], [-0.75, 9.83, 20.07], [0.05, 0.8, 31.06], [1.72, 8.67, 30.95], [-4.32, 11.69, 30.63], [-3.22, 11.14, 29.15], [-0.2, 0.92, 28.73], [1.44, 8.81, 28.45], [2.46, 8.3, 26.99], [-3.54, 11.3, 26.64], [-0.51, 1.08, 26.29], [-7.83, 4.74, 24.86], [2.19, 8.43, 24.5], [-3.85, 11.45, 24.14], [-2.1, 1.87, 22.73], [0.23, 0.68, 22.32], [1.89, 8.59, 22.0], [2.87, 8.1, 20.45], [-2.3, 2.07, 20.21], [-0.02, 0.81, 19.82], [-2.04, 7.07, 31.06], [-4.54, 6.58, 30.95], [-2.23, 5.42, 30.63], [-1.13, 4.87, 29.15], [-2.29, 7.19, 28.73], [-4.83, 6.72, 28.45], [-3.81, 6.21, 26.99], [-1.45, 5.03, 26.64], [-2.6, 7.35, 26.29], [-1.56, 6.83, 24.86], [-4.1, 6.35, 24.5], [-1.75, 5.17, 24.16], [-4.22, 8.16, 22.73], [-1.87, 6.96, 22.4], [-4.41, 6.5, 22.02], [-3.41, 5.98, 20.55], [-4.38, 8.29, 20.3], [-2.23, 7.14, 20.03], [2.83, 6.37, 31.06], [0.33, 5.88, 30.95], [-5.71, 8.9, 30.63], [-4.61, 8.35, 29.15], [2.58, 6.5, 28.73], [0.05, 6.02, 28.45], [1.07, 5.51, 26.99], [-4.93, 8.51, 26.64], [2.27, 6.65, 26.29], [-5.05, 10.31, 24.86], [0.79, 5.65, 24.5], [-5.23, 8.67, 24.15], [0.68, 7.45, 22.74], [3.01, 6.29, 22.31], [0.49, 5.82, 22.03], [1.39, 5.33, 20.47], [0.37, 7.67, 20.35], [2.51, 6.42, 19.55], [1.44, 3.58, 31.06], [-1.06, 3.1, 30.95], [-7.1, 6.12, 30.63], [-6.01, 5.57, 29.15], [1.19, 3.71, 28.73], [-1.34, 3.23, 28.45], [-0.33, 2.73, 26.99], [-6.33, 5.73, 26.64], [0.88, 3.86, 26.29], [-6.44, 7.52, 24.86], [-0.6, 2.86, 24.5], [-6.63, 5.87, 24.14], [-0.71, 4.66, 22.74], [1.62, 3.51, 22.36], [-0.92, 3.01, 22.04], [0.1, 2.49, 20.6], [-1.02, 4.82, 20.3], [1.17, 3.67, 19.98]], "largest_force_eV_per_A": 0.043}, "run_times": ["structure search with the learned potential PET-MAD and D3 (183 atoms): 470 s on 16 vCPUs (AMD EPYC).", "r²SCAN+rVV10 relaxation of a slab in our DFT code, 5 runs (75 to 183 atoms): 32 to 500 s each on 16 vCPUs (AMD EPYC, Intel Xeon).", "r²SCAN+rVV10 single point of a slab in our DFT code, 5 runs (75 to 183 atoms): 37 to 351 s each on 16 vCPUs (AMD EPYC)."]}